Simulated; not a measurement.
{"film": "amorphous In–Ga oxide (In:Ga = 1:2)", "defect": "one added O", "series": "Added O atoms in amorphous In–Ga oxide (In:Ga = 1:2), from site to site", "method": "Plane-wave PAW DFT in our DFT code, at the one k-point (¼, ¼, ¼) and at the film's own fixed lattice. r²SCAN found the structures, with the middle of a smooth cutoff at 330 eV in the searches and then at 540 eV. HSE06, DD-PBE0 and HISS are single points at those structures, at 510 eV. DD-PBE0 has 1/ε∞ = 0.284 of exact exchange, by the film's calculated ε∞, and HISS is a double range-separated hybrid. An even number of electrons was relaxed without spin, and then tested for a lower magnetic state in r²SCAN, but in the hybrids only at a peroxide's saddles with a narrow gap. \"HSE06, relaxed\" is no single point, but has each structure converged again in HSE06. At each charge DFT relaxed starting structures about the site. Where a first round of those gave a form of the wanted sort, with an even number of electrons, a learned potential proposed more. The lowest form of that sort was taken, which needn't be the lowest in the cell. Where hops were searched, it then settled, step by step, into any lower minimum that it reaches with its charge kept, either over less than 0.2 eV or, if that minimum is no hop away, by a way no higher than its lowest hop. The film wasn't annealed about it. At −2 the added O is an oxide ion like the rest, and is taken to be the one that is left over when all O are matched to the perfect film's sites by the least movement. At 0 two O are bonded, as a peroxide. The first starts lay within about 3.5 Å of the chosen O, and were followed wherever they relaxed to. The charge −1, which has one hole within 4.2 Å of the added O, was searched from their forms. A single hole counts as trapped if two atoms have at least 0.45 of its spin in r²SCAN, by Hirshfeld's moments. r²SCAN tends to spread a hole, and to distort the film too little about it. It may find none where a hybrid would, and the hybrids' single points may bind one too weakly. That, or a missed form, would make the correlation energy U too low. So a hole was also relaxed in HSE06 directly, with the metals pushed back from one O near the defect, and the spin set there. It began from r²SCAN's lowest minimum, or from the form with no hole, and r²SCAN's starts may include its result. In \"HSE06, relaxed\", levels and comparisons between sites take the lower of the two forms, unless that hole went over 4.2 Å away. Where it's over 0.1 eV the lower, those comparisons leave out the other methods' values that involve this charge, as a film's means always do. They leave out those values in every method where HSE06's hole didn't stay at the defect, and r²SCAN's lies over 0.2 eV above one that spread or went elsewhere. A formation energy has the Fermi level at the same method's conduction edge, counts O from ½O₂ at rest, and has Kumagai and Oba's correction for a charge's images. A level (q/q′) is the Fermi level at which those charges' lowest forms tie. Unless they say otherwise, levels are counted from the same method's conduction edge in the perfect cell, with its atoms at rest, so a positive one is in the band. The valence edge is that cell's highest filled level, and a level under it means that the holes would rather be in the band. Two charges' forms may lie at different places, and what is calculated from both then includes the energy of that move. The edges are from a 2×2×2 mesh through Γ. Electrons that spread over more than a quarter of the atoms are the band's, and give no value. Atoms' charges and spins, lengths and harmonic wavenumbers are r²SCAN's, the last with all but the defect's own atoms held. A free energy adds the ideal gases, those atoms' modes and an O₂'s spin states, less the chosen O's three modes for each O of the film that those atoms include or replace, and no other change in the film's vibrations or edges. To see whether the glass itself had relaxed, each of r²SCAN's forms was undone and relaxed, which can miss a gain. A form one hop away wasn't, and may include one. It's the end of a hop that was recorded, and others may end lower. In, Ga and Zn count as bonded to O, F or N within 2.65, 2.35 and 2.5 Å, and to Cl within 0.35 more. Two anions are bonded within 2.1 Å, or 2.3 with Cl. A metal's count of O leaves out an added O₂. Its bond to O is broken or made if it passes that length by 0.15 Å on both sides. Coordinates are in Å from the middle of the defect's anions, or from the O that has most of a lone hole, as are a form's distances to the chosen site and to other forms. The film's change leaves out any atom that is added or taken out, with its bonds.", "film's_making": "The film is modelled by 8 cubic, periodic and stoichiometric cells of 180 atoms, with no surface and no hydrogen of their own. A learned potential cooled each from a melt, at 10 K/ps from 1,900 to 700 K, at no pressure. r²SCAN relaxed the cells to zero pressure, though a cube keeps a shear stress of about 1 GPa, and aged them: it put a vacancy (neutral, and +2) or a proton at each O, or a hydride beside each metal atom, relaxed, undid that and relaxed again, and kept any form that was over 0.04 eV lower with no O–O or metal–metal bond. A wider search can still find lower ones. A sputtered or ALD film isn't made so, and its structure may differ.", "known_errors": "At 30 sites of ten such defects in three compositions, r²SCAN's search was repeated with up to twice the starts and other random shakes. Of their 55 forms, 51 kept their energy within 0.05 eV. The other four differed by 0.3 to 0.5 eV (20 to 35% of r²SCAN's mean gap), two each way, so a search can miss a lower form. In cells four times as large, relaxed again in r²SCAN at the lower cutoff and with no new search, 55 formation energies moved by 0.13 eV, and 39 levels by 0.12 (root mean squares; both about 9% of that gap). Those of charged added O, of two holes and of two trapped electrons moved by up to 0.5. At the same structures, 16 r²SCAN levels differed in VASP by 0.04 eV, and 47 formation energies by 0.08 (root mean squares; 3 and 6% of that gap). From each method's conduction edge, 27 two-electron levels of added O, and of N, F or Cl in an O's place, lay on average 0.60 eV higher in r²SCAN than in the RPA with G₀W₀'s edge, and 0.42 higher in HSE06 (20 and 14% of G₀W₀'s gap). DD-PBE0's and HISS's differed from the RPA's by 2 and 4% of it (root mean squares).", "lab_check": "No energy or level of this defect in an amorphous film was compared with a measurement, so those and their trends with composition are unchecked. We found no sound measured energy of a peroxide of In, Ga or Zn. In crystals, the enthalpies of making Li₂O₂, SrO₂ and BaO₂ from their metals' oxides and O₂ were compared with measured ones, at 298 K and with r²SCAN's harmonic modes. HSE06's were too high by 0.29 eV for each added O (a root mean square; 49% of their size), which misses our bar of 0.2 eV, DD-PBE0's by 49%, HISS's by 41% and r²SCAN's by 27%. HSE06's changes between metals were off by 17% of the measured changes, within our bar of 50%. HSE06's gap of amorphous InGaZnO₄ is 21% under measured ones, and DD-PBE0's and HISS's are 8 to 9% over.", "cell": {"atoms": "In24 Ga48 O108", "side_Å": 12.97, "film's_density_g/cm³": 5.82}, "site": "cell 3, site 164, an O that was chosen at random, apart from its cell's others", "cell's_gap_eV": {"r²SCAN": 1.88, "HSE06": 2.96, "DD-PBE0": 3.99, "HISS": 3.95, "HSE06, relaxed": 3.03}, "calculated_static_permittivity_in_the_correction": 12.8, "charges": [{"charge": "0", "starting_structures": "51", "it_is": "a peroxide ion", "bonds": ["O–O at 1.467 Å"], "its_anions": [{"atom": "O", "its_metals_(and_how_many_O_each_has)": "Ga at 2.01 Å (5 O), Ga at 2.10 Å (6 O), In at 2.45 Å (7 O)", "Bader_charge_e": -0.76}, {"atom": "O", "its_metals_(and_how_many_O_each_has)": "Ga at 1.94 Å (5 O), In at 2.33 Å (7 O)", "Bader_charge_e": -0.68}], "from_the_chosen_site_Å": 0.37, "film's_change": {"furthest_move": "O by 0.71 Å", "move_over_0.5_Å": "1 O", "bonds_broken": "1 Ga–O", "bonds_made": "1 Ga–O"}, "atoms_within_3.5_Å_xyz": "O 0.24 -0.36 0.59; O -0.24 0.36 -0.59; In 1.28 -1.16 -1.47; Ga -0.27 2.28 -0.34; Ga 1.57 0.61 1.74; Ga -1.21 -1.07 1.93; O 1.19 2.21 0.93; O -0.44 -2.33 -1.45; O -1.86 0.78 2.09; O 2.84 0.13 -1.01; O 0.65 -0.65 2.90; O -2.21 2.13 -0.63; O -2.49 -1.81 0.70; Ga -0.28 -3.29 0.05; O 0.47 -0.31 -3.27; O 1.62 -2.95 0.11; O 0.35 2.70 -2.06; O -0.39 -2.87 1.84; O 3.06 -0.78 1.51", "its_own_atoms'_wavenumbers_cm⁻¹": [936, 500, 416, 339, 312, 216], "highest_filled_Kohn–Sham_level,_where_it's_over_the_valence_edge_and_lies_at_the_defect,_from_the_conduction_edge_eV": {"r²SCAN": -1.59, "HSE06": -2.73, "DD-PBE0": -3.79, "HISS": -3.8, "HSE06, relaxed": -2.69}, "formation_energy_eV": {"r²SCAN": 0.73, "HSE06": 0.9, "DD-PBE0": 0.88, "HISS": 0.81, "HSE06, relaxed": 0.89}, "to_add_for_a_free_energy_eV": {"against": "0.2 bar of O₂"}}, {"charge": "−1", "starting_structures": "8, of which 2 trapped their charge on other atoms", "its_anions": [{"atom": "O", "its_metals_(and_how_many_O_each_has)": "Ga at 1.96 Å (5 O), In at 2.14 Å (6 O), In at 2.31 Å (6 O)", "Bader_charge_e": -1.0, "spin": 0.54}], "atoms_with_at_least_0.1_of_the_hole's_spin": [{"atom": "O", "its_metals_(and_how_many_O_each_has)": "Ga at 1.96 Å (5 O), In at 2.14 Å (6 O), In at 2.31 Å (6 O)", "Bader_charge_e": -1.0, "spin": 0.54, "is_the_defect's_own_atom": true}, {"atom": "O", "its_metals_(and_how_many_O_each_has)": "Ga at 1.91 Å (5 O), Ga at 2.10 Å (5 O), In at 2.18 Å (6 O)", "Bader_charge_e": -1.16, "spin": 0.29, "from_the_first_Å": 2.36, "is_the_defect's_own_atom": false}, {"atom": "O", "its_metals_(and_how_many_O_each_has)": "Ga at 1.86 Å (4 O), In at 2.08 Å (6 O), In at 2.28 Å (6 O)", "Bader_charge_e": -1.25, "spin": 0.12, "from_the_first_Å": 2.53, "is_the_defect's_own_atom": false}], "from_the_chosen_site_Å": 4.19, "film's_change": {"furthest_move": "O by 0.41 Å"}, "atoms_within_3.5_Å_xyz": "O 0.00 0.00 0.00; Ga -1.28 1.15 -0.94; In -1.10 -1.52 1.04; In 1.77 1.08 -1.02; O 0.02 0.70 -2.26; Ga 1.35 -0.14 2.08; O -0.45 0.13 2.48; O -0.92 2.41 0.36; O 2.51 0.50 0.88; O -2.65 -0.07 -1.05; O -1.16 -2.51 -0.81; O 0.96 -1.94 1.95; O 2.20 -0.78 -1.93; In -1.10 2.11 2.43; Ga -2.21 -1.62 -2.03; Ga 0.73 -1.05 -3.18", "formation_energy_eV": {"r²SCAN": 0.04, "HSE06": 0.26, "DD-PBE0": -0.19, "HISS": -0.21, "HSE06, relaxed": 0.21}, "of_which_the_images'_correction_in_r²SCAN_eV": 0.11, "the_hole_as_it_relaxed_in_HSE06_directly,_with_that_method's_lengths_and_spins": {"its_anions": [{"atom": "O", "its_metals_(and_how_many_O_each_has)": "Ga at 2.01 Å (5 O), In at 2.13 Å (6 O), In at 2.39 Å (6 O)", "spin": 0.68}], "atoms_with_at_least_0.1_of_the_hole's_spin": [{"atom": "O", "its_metals_(and_how_many_O_each_has)": "Ga at 2.01 Å (5 O), In at 2.13 Å (6 O), In at 2.39 Å (6 O)", "spin": 0.68, "is_the_defect's_own_atom": true}, {"atom": "O", "its_metals_(and_how_many_O_each_has)": "Ga at 1.86 Å (4 O), In at 2.07 Å (6 O), In at 2.27 Å (6 O)", "spin": 0.18, "from_the_first_Å": 2.37, "is_the_defect's_own_atom": false}, {"atom": "O", "its_metals_(and_how_many_O_each_has)": "Ga at 1.88 Å (5 O), Ga at 2.08 Å (5 O), In at 2.15 Å (6 O)", "spin": 0.12, "from_the_first_Å": 2.45, "is_the_defect's_own_atom": false}], "from_the_chosen_site_Å": 4.21, "from_the_other_charges'_forms_Å": {"0": 4.4, "−2": 0.2}, "film's_change": {"furthest_move": "O by 0.33 Å"}, "formation_energy_eV": {"HSE06, relaxed": 0.21}}}, {"charge": "−2", "starting_structures": "39", "it_is": "an oxide ion", "its_anions": [{"atom": "O", "its_metals_(and_how_many_O_each_has)": "Ga at 1.97 Å (5 O), Ga at 2.04 Å (5 O), In at 2.10 Å (6 O), In at 2.33 Å (6 O)", "Bader_charge_e": -1.34}], "from_the_chosen_site_Å": 4.39, "film's_change": {"furthest_move": "O by 0.79 Å", "move_over_0.5_Å": "1 O", "bonds_made": "1 Ga–O"}, "atoms_within_3.5_Å_xyz": "O 0.00 0.00 0.00; Ga -1.22 1.03 -1.16; Ga 1.13 -0.12 1.69; In -1.18 -1.57 0.74; In 1.68 1.03 -1.25; O -1.03 2.39 0.09; O 2.48 0.50 0.64; O -0.62 0.03 2.55; O -0.03 0.71 -2.57; O 0.87 -1.96 1.68; O -2.65 -0.13 -1.32; O -1.21 -2.55 -1.13; In -1.20 2.03 2.14; O 2.16 -0.80 -2.21; O -3.10 -0.90 1.22", "its_own_atoms'_wavenumbers_cm⁻¹": [558, 464, 338], "highest_filled_Kohn–Sham_level,_where_it's_over_the_valence_edge_and_lies_at_the_defect,_from_the_conduction_edge_eV": {"HSE06": -2.51, "DD-PBE0": -3.54, "HISS": -3.5, "HSE06, relaxed": -2.55}, "formation_energy_eV": {"r²SCAN": -1.26, "HSE06": -1.41, "DD-PBE0": -2.32, "HISS": -2.38, "HSE06, relaxed": -1.49}, "of_which_the_images'_correction_in_r²SCAN_eV": 0.45, "to_add_for_a_free_energy_eV": {"against": "0.2 bar of O₂", "100 °C": 0.39, "250 °C": 0.54}}], "between_the_charges'_forms_in_r²SCAN_Å": {"0 and −1": 4.4, "0 and −2": 4.6, "−1 and −2": 0.3}, "levels_from_the_conduction_edge_eV": {"(0/−2)": {"r²SCAN": -0.99, "HSE06": -1.16, "DD-PBE0": -1.6, "HISS": -1.59, "HSE06, relaxed": -1.19}, "(0/−1)": {"r²SCAN": -0.69, "HSE06": -0.64, "DD-PBE0": -1.07, "HISS": -1.02, "HSE06, relaxed": -0.68}, "(−1/−2)": {"r²SCAN": -1.29, "HSE06": -1.68, "DD-PBE0": -2.13, "HISS": -2.16, "HSE06, relaxed": -1.7}}, "those_levels_over_the_valence_edge_eV": {"(0/−2)": {"r²SCAN": 0.88, "HSE06": 1.8, "DD-PBE0": 2.4, "HISS": 2.36, "HSE06, relaxed": 1.84}, "(0/−1)": {"r²SCAN": 1.18, "HSE06": 2.32, "DD-PBE0": 2.93, "HISS": 2.93, "HSE06, relaxed": 2.35}, "(−1/−2)": {"r²SCAN": 0.58, "HSE06": 1.28, "DD-PBE0": 1.87, "HISS": 1.79, "HSE06, relaxed": 1.33}}, "correlation_energy_U,_the_second_electron's_level_less_the_first's_eV": {"r²SCAN": -0.6, "HSE06": -1.04, "DD-PBE0": -1.06, "HISS": -1.14, "HSE06, relaxed": -1.02}, "stablest_of_these_charges_at_the_conduction_edge,_before_any_hop": {"r²SCAN": "−2", "HSE06": "−2", "DD-PBE0": "−2", "HISS": "−2", "HSE06, relaxed": "−2"}, "those_methods_agree_on_it": true, "note_on_the_runs": "A run of rough relaxations has up to four, with the time of all and the steps of the longest.", "run_times": ["rough r²SCAN relaxations of a search, in our DFT code, 35 runs (180 to 181 atoms): 82 to 2,516 s each on 4 vCPUs (AMD EPYC, Intel Xeon).", "relaxations with a learned potential, and not DFT, 2 runs (181 atoms): 6 to 18 s each on one shared H100.", "r²SCAN relaxation and single point, in our DFT code, 4 runs (180 to 181 atoms): 154 to 478 s each on 8 vCPUs (AMD EPYC, Intel Xeon).", "single points in HSE06, DD-PBE0, HISS, with the search for lower states, in our DFT code, 3 runs (181 atoms): 44 to 128 s each on one H100.", "HSE06 relaxation and single point, in our DFT code, 4 runs (181 atoms): 23 to 70 s each on one H100.", "r²SCAN force constants by finite differences, in our DFT code, 3 runs (180 to 181 atoms): 252 to 442 s each on 8 vCPUs (AMD EPYC).", "the molecule O₂ in each method, in our DFT code (2 atoms): 44 s on one H200.", "rough r²SCAN relaxations of a search, in our DFT code (180 atoms): 57 s on 8 vCPUs (AMD EPYC).", "single points in HSE06, DD-PBE0, HISS, with the search for lower states, in our DFT code (180 atoms): 37 s on one H200.", "HSE06 relaxation and single point, in our DFT code (180 atoms): 19 s on one H200.", "single points in r²SCAN, HSE06, DD-PBE0, HISS, with the search for lower states, in our DFT code (180 atoms): 122 s on one H200.", "single points in HSE06, with the search for lower states, in our DFT code (180 atoms): 35 s on one H200."]}